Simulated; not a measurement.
{"formula": "SrGeO3", "space_group": "Pm-3m", "property": "relaxed structure and ground state", "method": {"name": "BLYP", "program": "dft", "in_general": "The crystal is relaxed with density functional theory in a plane-wave PAW code, using BLYP, a GGA functional, with spin. DFT starts from a learned potential's guess (PET-MAD or PET-OMat) where that lies near the starting structure, and from the starting structure too where the guess goes far. A few collinear magnetic orders are tried wherever a moment survives, and the relaxation keeps the starting symmetry unless such an order lowers it. All this is at 0 K, for perfectly ordered crystals, without zero-point energy, spin–orbit coupling, a Hubbard U or long-range dispersion forces."}, "structure": {"cell": {"a": 3.897}, "sites": [["Sr", "1a", 0, 0, 0], ["Ge", "1b", 0.5, 0.5, 0.5], ["O", "3c", 0, 0.5, 0.5]], "relaxed_in": "BLYP", "starting_structure": "a measured one from the Crystallography Open Database", "before_relaxation": {"space_group": "Pm-3m", "cell": {"a": 3.797}, "sites": [["Sr", "1a", 0, 0, 0], ["Ge", "1b", 0.5, 0.5, 0.5], ["O", "3c", 0, 0.5, 0.5]]}}, "values": {"volume_Å3_per_atom": 11.84, "density_g_per_cm3": 5.84, "formation_energy_eV_per_atom": -2.142, "band_gap_eV": 0.0, "magnetic_order": "none"}, "measured": ["Measured at 298 K: a = 3.797 Å (Nakatsuka et al., Journal of Mineralogical and Petrological Sciences 113, 280, 2018; COD 1551299). That crystal was made under high pressure. The relaxed volume is 8.1% larger."], "notes_on_the_results": {"notes": ["Relaxed SrGeO₃: space group Pm-3m, 5 atoms in the primitive cell, 11.84 Å³ per atom, 5.84 g/cm³", "Neighbours: Sr has 12 O at 2.76 Å [SrO₁₂ cuboctahedron]. Ge has 6 O at 1.95 Å [GeO₆ octahedron]. O has 2 Ge at 1.95 Å (180° apart) and 4 Sr at 2.76 Å. The shortest Sr–Ge distance is 3.38 Å, Sr–Sr 3.90 Å and Ge–Ge 3.90 Å.", "Formation energy: −2.142 eV per atom, from fcc Sr (space group Fm-3m), Ge (space group Fd-3m) and O₂ molecules.", "Magnetism: no moments survive from a start with parallel spins.", "Band gap (BLYP): none, as the valence and conduction bands overlap, by at least 0.59 eV. The density of states at the Fermi level, averaged over about 0.1 eV, is 0.04 per eV per atom."]}, "run_times": {"this_calculation": ["The learned potential PET-MAD, first guess at the structure, which DFT may not use (5 atoms): 11 s on 4 vCPUs (Intel Xeon).", "BLYP single point, 4 runs (5 atoms): from 4 s (256 k-points, spin-polarised) to 5 s (500 k-points, light settings) on 4 vCPUs (AMD EPYC), summing to 19 s.", "BLYP relaxation, 2 runs (5 atoms): 5 s (686 k-points, 2 steps) and 6 s (500 k-points, 5 steps) on 4 vCPUs (AMD EPYC).", "BLYP single point with band energies, 3 runs (5 atoms, 686 k-points): from 4 s (bands at 11 k-points) to 8 s (bands at 416 k-points) on 4 vCPUs (AMD EPYC), summing to 17 s.", "Together these used 3.9 vCPU-minutes."]}}